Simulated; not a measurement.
{"formula": "FeWO4", "space_group": "Pbcn", "property": "effective masses", "method": {"name": "r²SCAN+U without spin–orbit coupling or phonons, as the bare bands' conductivity masses, averaged over each edge's carriers at 300 K", "program": "The DFT code and BoltzTraP2 26.3.1"}, "notes": ["A carrier's mass is the harmonic mean over directions.", "The distance to the next band is the least at one k-point, among the states within 0.1 eV of the edge.", "Spin–orbit coupling on its heavy atoms can change the masses markedly.", "The moments are held in their order, which a real crystal may have lost at 300 K. Another order, even of nearly the same energy, can halve or double a heavy mass.", "Values are capped at 50 mₑ. A heavier mass is only rough, and the interpolation's noise can make it far too light.", "These masses can depend strongly on the U, and with the same U two codes differed by a quarter in one of our tests. Real carriers in such a crystal may hop as small polarons, which are left out.", "Coordinates of k are in the reciprocal axes of the conventional cell.", "The remaining notes are on the crystal's structure and ground state.", "In our tests on oxides, the gap in r²SCAN with a U missed measured ones by 0.5 eV on average, and was about as often too wide as too narrow.", "With spin–orbit coupling a gap in r²SCAN+U is usually too narrow, so it needn't be nearer the real one than the gap without.", "r²SCAN+U can choose the wrong magnetic order, or give one to a crystal that really has none."], "caution": "Some of these results are doubtful; see the notes after them.", "structure": {"cell": {"a": 4.708, "b": 5.71, "c": 10.152}, "sites": [["Fe", "4a", 0, 0, 0], ["W", "4c", 0, 0.3715, 0.25], ["O", "8d", 0.1918, 0.2965, 0.0958], ["O", "8d", 0.2429, 0.0701, 0.3215]], "relaxed_in": "r²SCAN+U (U = 2.5 eV on Fe and 3 eV on W)", "starting_structure": "a calculated one from the Alexandria database"}, "values": {"electron_mass_mₑ": 4.5, "electron_masses_by_direction_mₑ": {"along b": 2.3, "along a": 5.0, "along c": 36}, "electron_density_of_states_mass_mₑ": 10, "effective_density_of_conduction_states_at_300_K_per_cm3": 8.4e+20, "conduction_bottom_at": "near k = (0, 0.07, 0)", "distance_to_the_next_conduction_band_of_its_spin_eV": 0.0, "hole_mass_mₑ": 45, "hole_masses_by_direction_mₑ": {"along b": 36, "along a": 44, "along c": "over 50"}, "hole_density_of_states_mass_mₑ": 24, "effective_density_of_valence_states_at_300_K_per_cm3": 2.9e+21, "valence_top_at": "zone-boundary point k = (0.5, 0.5, 0)", "distance_to_the_next_valence_band_of_its_spin_eV": 0.0}, "ground_state": {"method": "r²SCAN+U", "program": "dft", "energy_above_hull_meV_per_atom": 41, "magnetic_order": "antiferromagnetic"}, "notes_on_the_results": {"notes": ["Holes, whose edge lies at the zone-boundary point k = (0.5, 0.5, 0): 36.4 mₑ along b, 43.7 along a and 62 along c, with a harmonic mean of 45.2. Their density-of-states mass, with all bands and valleys, is 23.7 mₑ. At the edge's own wavevector, the next band of its spin lies 0.05 eV lower. Among the states within 0.1 eV of the edge, that vertical distance falls to zero.", "The remaining notes are on the crystal's structure and ground state.", "The crystal lies 41 meV per atom above another structure of this formula, a measured one (COD 9008124) in space group P2/c."], "on_the_method": {"known_error": "We have no test on magnets or on bands as narrow as its electrons' and holes', whose masses depend strongly on the functional and the U, and whose real carriers often hop as small polarons."}}, "run_times": {"this_property": ["r²SCAN+U single point with band energies, 6 runs (24 atoms, 144 k-points, spin-polarised): from 28 s (bands at 1 k-point) to 2.5 min (bands at 320 k-points) on 16 vCPUs (Intel Xeon), summing to 8.3 min.", "BoltzTraP2, band interpolation and Boltzmann transport (24 atoms, 12 bands, 573 irreducible k-points): 8 s on 4 vCPUs (AMD EPYC).", "Together these used 2.2 vCPU-hours."]}}